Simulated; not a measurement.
{"series": "Ions by the loss of Me from SiMe₄₋ₙ(NMe2)ₙ, in the gas", "what_changes": "the number of Me ligands that NMe2 replaces, n", "about": "These values are gathered from the members' own records, and the series may have further members that aren't given here. A pair of members is compared in the methods that have both. The methods disagree on it if two put it in opposite orders, each by more than any stated margin, and it's otherwise too close to tell if one is within that margin. Signs are counted likewise. A percentage is null where the mean size is within the margin. Agreement between methods doesn't show that they're right.", "quantities": [{"quantity": "the threshold at 0 K of dissociative attachment, with the electron on what is lost, in eV", "methods_and_checks": ["A threshold is the least energy that an electron has to bring for the parts at rest, with no barrier or resonance calculated, and a negative one means that the step gives out energy. Single points in PySCF, in a triple-zeta basis with diffuse functions (quadruple zeta for CCSD(T)), on ωB97X-D3(BJ) structures, with a shared spin–orbit shift and, unless the value is vertical, zero-point energy. A member may never have been made. Each ion has the lowest form that any start reached. Other isomers weren't searched for, and may lie lower. Thresholds of attachment aren't checked against measurements."], "members": [{"member": "e⁻ + SiMe4 → SiMe3 + CH3⁻", "ωB97M-V": 3.97, "PBE0-D3(BJ)": 3.86, "r²SCAN-D4": 3.75, "B2GP-PLYP-D3(BJ)": 3.9, "CCSD(T)": 3.88}, {"member": "e⁻ + SiMe3(NMe2) → SiMe2(NMe2) + CH3⁻", "ωB97M-V": 3.89, "PBE0-D3(BJ)": 3.77, "r²SCAN-D4": 3.65, "B2GP-PLYP-D3(BJ)": 3.82, "CCSD(T)": 3.8}, {"member": "e⁻ + SiMe2(NMe2)2 → SiMe(NMe2)2 + CH3⁻", "ωB97M-V": 3.96, "PBE0-D3(BJ)": 3.84, "r²SCAN-D4": 3.7, "B2GP-PLYP-D3(BJ)": 3.88, "CCSD(T)": 3.86}, {"member": "e⁻ + SiMe(NMe2)3 → Si(NMe2)3 + CH3⁻", "ωB97M-V": 3.99, "PBE0-D3(BJ)": 3.85, "r²SCAN-D4": 3.69, "B2GP-PLYP-D3(BJ)": 3.9}], "agreement": {"margin": 0.05, "all methods": {"on_each_member's_sign": {"agree": 4, "disagree": 0}, "on_each_pair's_order": {"agree": 1, "disagree": 0, "too_close_to_tell": 5}}, "PBE0-D3(BJ) against ωB97M-V": {"on_each_member's_sign": {"agree": 4, "disagree": 0}, "on_each_pair's_order": {"agree": 3, "disagree": 0, "too_close_to_tell": 3}, "mean_difference": -0.123, "mean_absolute_difference_as_percent_of_the_mean_size": 3.1, "mean_absolute_difference_in_changes_between_members_as_percent_of_their_mean_size": 29.0}, "r²SCAN-D4 against ωB97M-V": {"on_each_member's_sign": {"agree": 4, "disagree": 0}, "on_each_pair's_order": {"agree": 1, "disagree": 0, "too_close_to_tell": 5}, "mean_difference": -0.255, "mean_absolute_difference_as_percent_of_the_mean_size": 6.5, "mean_absolute_difference_in_changes_between_members_as_percent_of_their_mean_size": 83.9}, "B2GP-PLYP-D3(BJ) against ωB97M-V": {"on_each_member's_sign": {"agree": 4, "disagree": 0}, "on_each_pair's_order": {"agree": 3, "disagree": 0, "too_close_to_tell": 3}, "mean_difference": -0.0775, "mean_absolute_difference_as_percent_of_the_mean_size": 2.0, "mean_absolute_difference_in_changes_between_members_as_percent_of_their_mean_size": 22.6}, "CCSD(T) against ωB97M-V": {"on_each_member's_sign": {"agree": 3, "disagree": 0}, "on_each_pair's_order": {"agree": 2, "disagree": 0, "too_close_to_tell": 1}, "mean_difference": -0.0933, "mean_absolute_difference_as_percent_of_the_mean_size": 2.4, "mean_absolute_difference_in_changes_between_members_as_percent_of_their_mean_size": 12.5}}}, {"quantity": "the threshold at 0 K of dissociative ionisation, in eV", "methods_and_checks": ["A threshold is the least energy that an electron has to bring for the parts at rest, with no barrier or resonance calculated, and a negative one means that the step gives out energy. Single points in PySCF, in a triple-zeta basis with diffuse functions (quadruple zeta for CCSD(T)), on ωB97X-D3(BJ) structures, with a shared spin–orbit shift and, unless the value is vertical, zero-point energy. A member may never have been made. Each ion has the lowest form that any start reached. Other isomers weren't searched for, and may lie lower. The check that follows covers only the members that are marked as within it. On 16 measured thresholds of dissociative ionisation (of halomethanes, three hydrides and three carbonyls), ωB97M-V is off by a mean of 0.25 eV (2.1%), which passes the limit of 3% that was set beforehand, as do its trends."], "members": [{"member": "e⁻ + SiMe4 → SiMe3⁺ + CH3 + 2 e⁻", "ωB97M-V": 10.07, "PBE0-D3(BJ)": 10.03, "r²SCAN-D4": 9.92, "B2GP-PLYP-D3(BJ)": 10.01, "CCSD(T)": 10.19}, {"member": "e⁻ + SiMe3(NMe2) → SiMe2(NMe2)⁺ + CH3 + 2 e⁻", "ωB97M-V": 9.25, "PBE0-D3(BJ)": 9.18, "r²SCAN-D4": 9.04, "B2GP-PLYP-D3(BJ)": 9.13, "CCSD(T)": 9.29}, {"member": "e⁻ + SiMe2(NMe2)2 → SiMe(NMe2)2⁺ + CH3 + 2 e⁻", "ωB97M-V": 9.02, "PBE0-D3(BJ)": 8.96, "r²SCAN-D4": 8.8, "B2GP-PLYP-D3(BJ)": 8.88, "CCSD(T)": 9.0}, {"member": "e⁻ + SiMe(NMe2)3 → Si(NMe2)3⁺ + CH3 + 2 e⁻", "ωB97M-V": 8.82, "PBE0-D3(BJ)": 8.76, "r²SCAN-D4": 8.58, "B2GP-PLYP-D3(BJ)": 8.66}], "agreement": {"margin": 0.05, "all methods": {"on_each_member's_sign": {"agree": 4, "disagree": 0}, "on_each_pair's_order": {"agree": 6, "disagree": 0}}, "PBE0-D3(BJ) against ωB97M-V": {"on_each_member's_sign": {"agree": 4, "disagree": 0}, "on_each_pair's_order": {"agree": 6, "disagree": 0}, "mean_difference": -0.0575, "mean_absolute_difference_as_percent_of_the_mean_size": 0.6, "mean_absolute_difference_in_changes_between_members_as_percent_of_their_mean_size": 2.3}, "r²SCAN-D4 against ωB97M-V": {"on_each_member's_sign": {"agree": 4, "disagree": 0}, "on_each_pair's_order": {"agree": 6, "disagree": 0}, "mean_difference": -0.205, "mean_absolute_difference_as_percent_of_the_mean_size": 2.2, "mean_absolute_difference_in_changes_between_members_as_percent_of_their_mean_size": 7.0}, "B2GP-PLYP-D3(BJ) against ωB97M-V": {"on_each_member's_sign": {"agree": 4, "disagree": 0}, "on_each_pair's_order": {"agree": 6, "disagree": 0}, "mean_difference": -0.12, "mean_absolute_difference_as_percent_of_the_mean_size": 1.3, "mean_absolute_difference_in_changes_between_members_as_percent_of_their_mean_size": 8.0}, "CCSD(T) against ωB97M-V": {"on_each_member's_sign": {"agree": 3, "disagree": 0}, "on_each_pair's_order": {"agree": 3, "disagree": 0}, "mean_difference": 0.0467, "mean_absolute_difference_as_percent_of_the_mean_size": 0.6, "mean_absolute_difference_in_changes_between_members_as_percent_of_their_mean_size": 13.3}}}, {"quantity": "the threshold at 0 K of dissociative attachment, with the electron on what remains, in eV", "methods_and_checks": ["A threshold is the least energy that an electron has to bring for the parts at rest, with no barrier or resonance calculated, and a negative one means that the step gives out energy. Single points in PySCF, in a triple-zeta basis with diffuse functions (quadruple zeta for CCSD(T)), on ωB97X-D3(BJ) structures, with a shared spin–orbit shift and, unless the value is vertical, zero-point energy. A member may never have been made. Each ion has the lowest form that any start reached. Other isomers weren't searched for, and may lie lower. Thresholds of attachment aren't checked against measurements."], "members": [{"member": "e⁻ + SiMe4 → SiMe3⁻ + CH3", "ωB97M-V": 3.1, "PBE0-D3(BJ)": 3.07, "r²SCAN-D4": 2.94, "B2GP-PLYP-D3(BJ)": 3.08, "CCSD(T)": 3.02}, {"member": "e⁻ + SiMe3(NMe2) → SiMe2(NMe2)⁻ + CH3", "ωB97M-V": 3.03, "PBE0-D3(BJ)": 3.0, "r²SCAN-D4": 2.86, "B2GP-PLYP-D3(BJ)": 3.02, "CCSD(T)": 2.97}, {"member": "e⁻ + SiMe2(NMe2)2 → SiMe(NMe2)2⁻ + CH3", "ωB97M-V": 2.99, "PBE0-D3(BJ)": 2.98, "r²SCAN-D4": 2.8, "B2GP-PLYP-D3(BJ)": 2.99, "CCSD(T)": 2.93}, {"member": "e⁻ + SiMe(NMe2)3 → Si(NMe2)3⁻ + CH3", "ωB97M-V": 2.91, "PBE0-D3(BJ)": 2.88, "r²SCAN-D4": 2.69, "B2GP-PLYP-D3(BJ)": 2.93}], "agreement": {"margin": 0.05, "all methods": {"on_each_member's_sign": {"agree": 4, "disagree": 0}, "on_each_pair's_order": {"agree": 4, "disagree": 0, "too_close_to_tell": 2}}, "PBE0-D3(BJ) against ωB97M-V": {"on_each_member's_sign": {"agree": 4, "disagree": 0}, "on_each_pair's_order": {"agree": 5, "disagree": 0, "too_close_to_tell": 1}, "mean_difference": -0.025, "mean_absolute_difference_as_percent_of_the_mean_size": 0.8, "mean_absolute_difference_in_changes_between_members_as_percent_of_their_mean_size": 9.8}, "r²SCAN-D4 against ωB97M-V": {"on_each_member's_sign": {"agree": 4, "disagree": 0}, "on_each_pair's_order": {"agree": 5, "disagree": 0, "too_close_to_tell": 1}, "mean_difference": -0.185, "mean_absolute_difference_as_percent_of_the_mean_size": 6.2, "mean_absolute_difference_in_changes_between_members_as_percent_of_their_mean_size": 32.8}, "B2GP-PLYP-D3(BJ) against ωB97M-V": {"on_each_member's_sign": {"agree": 4, "disagree": 0}, "on_each_pair's_order": {"agree": 5, "disagree": 0, "too_close_to_tell": 1}, "mean_difference": -0.0025, "mean_absolute_difference_as_percent_of_the_mean_size": 0.4, "mean_absolute_difference_in_changes_between_members_as_percent_of_their_mean_size": 21.3}, "CCSD(T) against ωB97M-V": {"on_each_member's_sign": {"agree": 3, "disagree": 0}, "on_each_pair's_order": {"agree": 1, "disagree": 0, "too_close_to_tell": 2}, "mean_difference": -0.0667, "mean_absolute_difference_as_percent_of_the_mean_size": 2.2, "mean_absolute_difference_in_changes_between_members_as_percent_of_their_mean_size": 18.2}}}]}